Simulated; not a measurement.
{"formula": "SrNi4Ge4", "space_group": "I4/m", "property": "relaxed structure and formation energy", "method": {"name": "r²SCAN", "program": "dft", "known_error": "On alloys and other crystals with few anions or none in our tests, it missed measured formation enthalpies by 0.05 eV per atom and volumes by 1.5% on average. Its competing phases and elements may have used any of our builds. Put on one zero, their energies agreed within 0.13 meV per atom in nine of ten, but about one magnetic run in fifty ended in another state."}, "notes": ["A learned potential took the relaxation's first steps, and DFT finished it. No distortion of lower symmetry was looked for, except any that an order of spins or orbitals brings, so the crystal may be unstable against one.", "The hull is built from a list of measured and predicted phases of these elements, in the same method. Most of those were relaxed by a learned potential and then loosely by DFT, which in a few left the potential's cell as it was.", "In our tests the cohesive energies of 22 transition metals missed by 0.4 eV per atom on average, and a compound carries its elements' errors in proportion.", "The states at the Fermi level are averaged over about 0.1 eV.", "The formation energy is relative to fcc Sr (ferromagnetic in r²SCAN, unlike the real metal; the moments lower that metal by about 8 meV per Sr atom), ferromagnetic fcc Ni and diamond Ge.", "Our list of phases has no other structure of this formula, so none was compared."], "values": {"formation_energy_eV_per_atom": -0.315, "energy_above_hull_meV_per_atom": 92, "cohesive_energy_eV_per_atom": 4.31, "band_gap_eV": 0.0, "states_at_fermi_level_per_eV_per_atom": 0.16, "unenhanced_sommerfeld_coefficient_mJ_per_K2_per_mol_of_atoms": 0.38, "density_g_per_cm3": 6.84, "volume_Å3_per_atom": 16.54, "magnetic_order": "none", "dimensions_of_bonding": 3, "is_polar": false, "nearest_neighbours_Å": {"Ni–Ge": 2.33, "Sr–Ni": 3.1}, "neighbours": {"Sr": "12 Ni (4 at 3.10 and 8 at 3.67 Å) and 4 Ge at 3.33 Å [8 more Ge at 3.88 Å]", "Ni": "5 Ge at 2.33 to 2.61 Å, 2 Ni at 2.79 Å and 3 Sr (1 at 3.10 and 2 at 3.67 Å)", "Ge": "5 Ni at 2.33 to 2.61 Å, 5 Ge (1 at 2.79 and 4 at 2.98 Å) and 1 Sr at 3.33 Å [2 more Sr at 3.88 Å]"}, "lowest_mixture_of_other_formulas": [{"formula": "SrNi2Ge2", "space_group": "I4/mmm", "share_of_atoms": 0.556, "formation_energy_eV_per_atom": -0.521, "structure_is_from": "the Materials Project"}, {"formula": "NiGe", "space_group": "Pnma", "share_of_atoms": 0.444, "formation_energy_eV_per_atom": -0.263, "structure_is_from": "the Materials Project"}], "energy_above_that_mixture_meV_per_atom": 92}, "structure": {"cell": {"a": 8.171, "c": 4.46}, "sites": [["Sr", "2a", 0, 0, 0], ["Ni", "8h", 0.1869, 0.3303, 0], ["Ge", "8h", 0.1277, 0.6129, 0]], "relaxed_in": "r²SCAN", "before_relaxation": {"source": "a calculated one from the Alexandria database", "space_group": "I4/m", "cell": {"a": 8.259, "c": 4.51}, "sites": [["Sr", "2a", 0, 0, 0], ["Ni", "8h", 0.1874, 0.3304, 0], ["Ge", "8h", 0.1274, 0.6132, 0]]}}, "notes_on_the_results": {"notes": ["No lower state came from starting with parallel spins.", "Its electrons could fill whole bands, but these overlap the next by at least 0.71 eV."]}, "run_times": {"relaxation_and_ground_state": ["The learned potential PET-OMat, first guess at the structure, which DFT may not use (9 atoms): 12 s on 4 vCPUs (Intel Xeon).", "r²SCAN single point, 5 runs (9 atoms): from 12 s (81 k-points, spin-polarised) to 29 s (648 k-points) on 4 vCPUs (Intel Xeon), summing to 92 s.", "r²SCAN relaxation (9 atoms, 256 k-points, 6 steps): 10 s on 16 vCPUs (Intel Xeon).", "r²SCAN single point with band energies (9 atoms, 320 k-points, bands at 180 k-points): 10 s on 16 vCPUs (AMD EPYC).", "Together these used 12 vCPU-minutes."]}}